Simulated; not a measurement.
{"formula": "La2MgNi3P4", "space_group": "P-4m2", "property": "plasma frequency and Fermi velocity", "method": {"name": "r²SCAN", "program": "The DFT code and BoltzTraP2 26.3.1", "known_error": "In our tests on 28 metals, its plasma frequencies missed the measured ones by 13% in the median and were mostly too high, most of all in the magnets Fe and FeSn, at 1.7 and 2.6 times the measured."}, "notes": ["BoltzTraP2 interpolated the bands from 312 irreducible k-points. The sums over the Fermi surface are at 300 K, without spin–orbit coupling. The plasma frequency is Drude's, unscreened. All electrons are taken to have one mean free path λ, which isn't calculated. Correlations that make electrons heavier are left out."], "values": {"plasma_frequency_eV": 2.7, "rms_fermi_velocity_1e5_m_per_s": 3.94, "resistivity_times_mean_free_path_1e-16_ohm_m2": 28.7, "lowest_plasma_frequency_eV": 2.4, "highest_plasma_frequency_eV": 2.83, "resistivity_times_mean_free_path_along_best_axis_1e-16_ohm_m2": 26.9, "resistivity_times_mean_free_path_along_worst_axis_1e-16_ohm_m2": 33.1}, "structure": {"cell": {"a": 4.145, "c": 9.619}, "sites": [["La", "2g", 0, 0.5, 0.266], ["Mg", "1a", 0, 0, 0], ["Ni", "1b", 0.5, 0.5, 0], ["Ni", "2g", 0, 0.5, 0.6009], ["P", "1c", 0.5, 0.5, 0.5], ["P", "1d", 0, 0, 0.5], ["P", "2g", 0, 0.5, 0.853]], "relaxed_in": "r²SCAN", "starting_structure": "a calculated one from the Alexandria database"}, "ground_state": {"method": "r²SCAN", "program": "dft", "energy_above_hull_meV_per_atom": 83, "magnetic_order": "none"}, "notes_on_the_results": {"notes": ["The plasma frequency is 2.83 eV in the ab plane and 2.40 along c, with a root mean square of 2.70. On their own k-mesh, these sums have 0.30 states per eV and atom at the Fermi level.", "The resistivity times λ is 26.9 × 10⁻¹⁶ Ω m² in the ab plane and 33.1 along c, with a harmonic mean of 28.7."]}, "run_times": {"this_property": ["r²SCAN single point with band energies (10 atoms, 256 k-points, bands at 56 k-points): 20 s on 4 vCPUs (AMD EPYC).", "r²SCAN single point with band energies, 4 runs (10 atoms, 256 k-points): from 9 s (bands at 126 k-points) to 24 s (bands at 320 k-points) on 16 vCPUs (AMD EPYC), summing to 67 s.", "BoltzTraP2, band interpolation and Boltzmann transport, 3 runs (10 atoms, 5 bands): from 3 s (56 irreducible k-points) to 4 s (312 irreducible k-points) on 4 vCPUs (AMD EPYC), summing to 11 s.", "Together these used 20 vCPU-minutes."]}}